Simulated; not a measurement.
{"formula": "Sr2Au4InGa3", "space_group": "P-4m2", "property": "relaxed structure and formation energy", "method": {"name": "r²SCAN", "program": "our DFT code", "known_error": "On alloys and other crystals with few anions or none in our tests, it missed measured formation enthalpies by 0.05 eV per atom and volumes by 1.5% on average. Its competing phases and elements may have used any of our builds. Put on one zero, their energies agreed within 0.13 meV per atom in nine of ten, but about one magnetic run in fifty ended in another state."}, "notes": ["A learned potential took the relaxation's first steps, and DFT finished it. No distortion of lower symmetry was looked for, except any that an order of spins or orbitals brings, so the crystal may be unstable against one.", "The values with spin–orbit coupling rest on a further run, with no atom moved. All the others leave it out. In our tests on six compounds, our DFT code and VASP differed by 0.01 eV per atom on average in the coupling's effect on the formation energy.", "The hull is built from a list of measured and predicted phases of these elements, in the same method. Most of those were relaxed by a learned potential and then loosely by DFT, which in a few left the potential's cell as it was.", "In our tests the cohesive energies of 22 transition metals missed by 0.4 eV per atom on average, and a compound carries its elements' errors in proportion.", "The states at the Fermi level are averaged over about 0.1 eV.", "A label such as Au1 counts that element's sites, in the structure's order.", "The formation energy is relative to fcc Sr (ferromagnetic in r²SCAN, unlike the real metal; the moments lower that metal by about 8 meV per Sr atom), fcc Au, tetragonal In and α-Ga.", "Our list of phases has no other structure of this formula, so none was compared."], "values": {"formation_energy_eV_per_atom": -0.635, "energy_above_hull_meV_per_atom": 6, "cohesive_energy_eV_per_atom": 3.45, "band_gap_eV": 0.0, "states_at_fermi_level_per_eV_per_atom": 0.41, "unenhanced_sommerfeld_coefficient_mJ_per_K2_per_mol_of_atoms": 0.97, "density_g_per_cm3": 9.63, "volume_Å3_per_atom": 22.2, "magnetic_order": "none", "formation_energy_with_spin_orbit_eV_per_atom": -0.651, "band_gap_with_spin_orbit_eV": 0.0, "states_at_fermi_level_with_spin_orbit_per_eV_per_atom": 0.41, "dimensions_of_bonding": 3, "is_polar": false, "nearest_neighbours_Å": {"Au–Ga": 2.56, "Au–In": 2.75, "Sr–Au": 3.43}, "neighbours": {"Sr": "8 Au (4 at 3.43 and 4 at 3.47 Å), 6 Ga (4 at 3.46 and 2 at 3.60 Å) and 2 In at 3.60 Å", "Au1 and Au2": "4 Ga at 2.61 Å, 4 Au at 3.19 Å and 4 Sr at 3.47 Å [distorted cuboctahedron]", "Au3": "3 Ga (1 at 2.56 and 2 at 2.75 Å), 2 In at 2.75 Å and 4 Sr at 3.43 Å", "In": "4 Au at 2.75 Å, 4 Ga at 3.19 Å and 4 Sr at 3.60 Å [distorted cuboctahedron]", "Ga1": "4 Au at 2.75 Å, 4 In at 3.19 Å and 4 Sr at 3.60 Å [distorted cuboctahedron]", "Ga2": "5 Au (1 at 2.56 and 4 at 2.61 Å) and 4 Sr at 3.46 Å"}, "lowest_mixture_of_other_formulas": [{"formula": "SrAu2Ga2", "space_group": "P4/nmm", "share_of_atoms": 0.75, "formation_energy_eV_per_atom": -0.64, "structure_is_from": "the Materials Project"}, {"formula": "SrAu2In2", "space_group": "Pnma", "share_of_atoms": 0.25, "formation_energy_eV_per_atom": -0.641, "structure_is_from": "the Materials Project"}], "energy_above_that_mixture_meV_per_atom": 6}, "structure": {"cell": {"a": 4.518, "c": 10.877}, "sites": [["Sr", "2g", 0, 0.5, 0.2421], ["Au", "1a", 0, 0, 0], ["Au", "1b", 0.5, 0.5, 0], ["Au", "2g", 0, 0.5, 0.6442], ["In", "1c", 0.5, 0.5, 0.5], ["Ga", "1d", 0, 0, 0.5], ["Ga", "2g", 0, 0.5, 0.8793]], "relaxed_in": "r²SCAN", "before_relaxation": {"source": "a calculated one from the Alexandria database", "space_group": "P-4m2", "cell": {"a": 4.589, "c": 10.938}, "sites": [["Sr", "2g", 0, 0.5, 0.2415], ["Au", "1a", 0, 0, 0], ["Au", "1b", 0.5, 0.5, 0], ["Au", "2g", 0, 0.5, 0.6453], ["In", "1c", 0.5, 0.5, 0.5], ["Ga", "1d", 0, 0, 0.5], ["Ga", "2g", 0, 0.5, 0.8802]]}}, "notes_on_the_results": {"notes": ["No lower state came from starting with parallel spins."]}, "run_times": {"relaxation_and_ground_state": ["The learned potential PET-MAD, first guess at the structure, which DFT may not use (10 atoms): 12 s on 4 vCPUs (Intel Xeon).", "Our DFT code, r²SCAN single point, 5 runs (10 atoms): from 12 s (144 k-points, light settings) to 28 s (384 k-points) on 4 vCPUs (AMD EPYC), summing to 1.7 min.", "Our DFT code, r²SCAN relaxation, 2 runs (10 atoms): 14 s (192 k-points, 5 steps) and 20 s (384 k-points, 4 steps) on 16 vCPUs (AMD EPYC).", "Our DFT code, r²SCAN single point with band energies (10 atoms, 196 k-points, bands at 121 k-points): 11 s on 16 vCPUs (AMD EPYC).", "Our DFT code, r²SCAN single point with density of states (10 atoms, 147 k-points, 1,176-point k-mesh for the density of states): 15 s on 16 vCPUs (AMD EPYC).", "Our DFT code, r²SCAN+SOC single point with density of states (10 atoms, 147 k-points, 1,176-point k-mesh for the density of states): 33 s on 16 vCPUs (AMD EPYC).", "Together these used 32 vCPU-minutes."]}}